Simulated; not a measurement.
{"formula": "MnNbO3", "space_group": "P-1", "property": "effective masses", "method": {"name": "r²SCAN+U without spin–orbit coupling or phonons, as the bare bands' conductivity masses, averaged over each edge's carriers at 300 K", "program": "The DFT code and BoltzTraP2 26.3.1"}, "notes": ["A carrier's mass is the harmonic mean over directions.", "The distance to the next band is the least at one k-point, among the states within 0.1 eV of the edge.", "The moments are held in their order, which a real crystal may have lost at 300 K. Another order, even of nearly the same energy, can halve or double a heavy mass.", "These masses can depend strongly on the U, and with the same U two codes differed by a quarter in one of our tests. Real carriers in such a crystal may hop as small polarons, which are left out.", "Coordinates of k are in the reciprocal axes of the conventional cell.", "The remaining notes are on the crystal's structure and ground state.", "In our tests on oxides, the gap in r²SCAN with a U missed measured ones by 0.5 eV on average, and was about as often too wide as too narrow.", "r²SCAN+U can choose the wrong magnetic order, or give one to a crystal that really has none."], "caution": "Some of these results are doubtful; see the notes after them.", "values": {"electron_mass_mₑ": 2.2, "electron_masses_by_direction_mₑ": {"at 18° from a": 1.6, "at 11° from b": 1.7, "at 3° from the normal to the ab plane": 6.2}, "electron_density_of_states_mass_mₑ": 2.4, "effective_density_of_conduction_states_at_300_K_per_cm3": 9.2e+19, "conduction_bottom_at": "zone-boundary point k = (0, 0.5, 0.5)", "distance_to_the_next_conduction_band_of_its_spin_eV": 0.72, "hole_mass_mₑ": 3.0, "hole_masses_by_direction_mₑ": {"at 3° from a": 1.5, "at 13° from [01−1]": 3.5, "at 7° from [1−1−1]": 22}, "hole_density_of_states_mass_mₑ": 5.4, "effective_density_of_valence_states_at_300_K_per_cm3": 3.2e+20, "valence_top_at": "zone-boundary point k = (0, 0, 0.5)", "distance_to_the_next_valence_band_of_its_spin_eV": 1.56}, "structure": {"cell": {"a": 5.137, "b": 5.236, "c": 5.702, "alpha": 66.43, "beta": 64.26, "gamma": 61.34}, "sites": [["Mn", "2i", 0.1391, 0.1501, 0.0726], ["Nb", "2i", 0.3667, 0.3608, 0.4639], ["O", "2i", 0.0463, 0.4727, 0.2626], ["O", "2i", 0.2795, 0.9327, 0.7204], ["O", "2i", 0.4455, 0.7447, 0.2351]], "relaxed_in": "r²SCAN+U (U = 1.7 eV on Mn)", "starting_structure": "a calculated one from the Open Quantum Materials Database"}, "ground_state": {"method": "r²SCAN+U", "program": "dft", "energy_above_hull_meV_per_atom": 43, "magnetic_order": "antiferromagnetic"}, "notes_on_the_results": {"notes": ["The gap of these bands, 0.82 eV, is well under HSE06's, 1.67, but HSE06 can overstate the gaps of such compounds, so either may be the nearer.", "The remaining notes are on the crystal's structure and ground state.", "The crystal's relaxation began in space group R-3 with 10 atoms in the primitive cell, and didn't keep that symmetry."], "on_the_method": {"known_error": "We have no test on magnets or on bands as narrow as its holes', whose masses depend strongly on the functional and the U, and whose real carriers often hop as small polarons."}}, "run_times": {"this_property": ["r²SCAN+U single point with band energies, 5 runs (10 atoms, 7×7×7 k-mesh, spin-polarised): from 33 s (bands at 226 k-points) to 44 s (bands at 266 k-points) on 16 vCPUs (AMD EPYC), summing to 3.4 min.", "BoltzTraP2, band interpolation and Boltzmann transport (10 atoms, 4 bands, 752 irreducible k-points): 16 s on 4 vCPUs (Intel Xeon).", "Together these used 55 vCPU-minutes."]}}